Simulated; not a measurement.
{"formula": "MnIr5", "space_group": "P2/m", "property": "magnetic moments under pressure", "method": {"name": "r²SCAN, from cells of slightly less and more volume with the shape and atoms relaxed, at 0 K", "program": "dft", "known_error": "In our tests of r²SCAN on three strongly magnetic metals, the net moment's fall with pressure was within 12% of the measured one in two of them, but three times too small in YFe₂, and in 29 crystals whose d ln m/d ln V was 1 or more, another meta-GGA found no magnetic order in half, and typically differed by a factor of two in the rest."}, "notes": ["The values leave out spin–orbit coupling.", "The remaining notes are on the crystal's structure and ground state.", "r²SCAN can give a metal moments that are too large, or that the real one lacks, and can choose the wrong order."], "structure": {"cell": {"a": 4.681, "b": 2.719, "c": 6.628, "beta": 90.3}, "sites": [["Mn", "1a", 0, 0, 0], ["Ir", "1e", 0.5, 0.5, 0], ["Ir", "2m", 0.3358, 0, 0.6697], ["Ir", "2n", 0.1651, 0.5, 0.3309]], "relaxed_in": "r²SCAN", "starting_structure": "a calculated one from the Alexandria database"}, "values": {"log_moment_slope_with_log_volume": 1.22, "hydrostatic_bulk_modulus_GPa": 310}, "ground_state": {"method": "r²SCAN", "program": "dft", "energy_above_hull_meV_per_atom": 18, "magnetic_order": "antiferromagnetic"}, "notes_on_the_results": {"notes": ["With 2% less and more volume (steps of 0.02 in ln V), and the shape and atoms relaxed, in the same magnetic order, the pressure changes by +6.53 and −5.89 GPa, which is a bulk modulus of 310 GPa. Each 1% of volume changes a by 0.32%, b by 0.32% and c by 0.36%, and the angles too.", "The integral of the spin density's size, which is 0.76 μB per atom, changes by −2.50% when squeezed and by +2.36% when stretched, so d ln m/d ln V is 1.22."]}, "run_times": {"this_property": ["r²SCAN relaxation in a fixed cell, 7 runs (12 atoms, 486 k-points, spin-polarised): from 28 s (1 step) to 58 s (3 steps) on 16 vCPUs (AMD EPYC), summing to 5.6 min."]}}